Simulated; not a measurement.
{"series": "Wet etching of Ti(OH)₃–OTi(OH)₃, with 3 further water molecules", "what_changes": "the etchant", "about": "These values are gathered from the members' own records, and the series may have further members that aren't given here. A pair of members is compared in the methods that have both. The methods disagree on it if two put it in opposite orders, each by more than any stated margin, and it's otherwise too close to tell if one is within that margin. Signs are counted likewise. A percentage is null where the mean size is within the margin. Agreement between methods doesn't show that they're right.", "quantities": [{"quantity": "the free-energy barrier at 25 °C, in kJ/mol, as the largest rise from the separate reactants, their complex or an intermediate", "methods_and_checks": ["Each cluster is a free molecule, whose name gives the bond that breaks after a dash, or as atoms 1 and 2 of its SMILES, and one step's rate isn't a film's etch rate. The functionals' values are def2-TZVPD single points by PySCF 2.15.1, in SMD water unless another continuum is named, on B3LYP-D4's structures, which a learned potential proposed, and with B3LYP-D4's vibrations. Any CCSD(T) is Psi4 1.11's DLPNO, with MP2's correction to the basis limit and ωB97M-V's solvation. The separate reactants are the cluster alone, and the etchant with its waters, each at 1 mol/L but for water, which is pure. Every method's barrier is along the path whose top is the lowest found by ωB97M-V, though it may start from a minimum beside that path, and every method's highest free energy is on that same path, which needn't be the lowest by the other methods. These calculations missed their check against measurements. ωB97M-V's barriers are 13 kJ/mol (17%) off on average for molecules in water, and order 49 of 53 clearly different pairs rightly, but its differences are about as far off as the measured ones are large. Against films' etch rates it's 27 kJ/mol (30%) off for Si, Ge and their compounds, and 44 (54%) too low for metals' oxides. It orders only 24 of 35 clear pairs of films rightly, and wrongly makes nitride faster than silica in dilute HF, and Ge slower than Si in H₂O₂.", "A metal starts with at most four neighbours here, fewer than it has in many solids, and so may react far more easily than its film. Its levels include its uptake of water, which is taken to be fast, so they aren't like for like with a nonmetal's. It can take up only the case's own few waters, which it shares with any second metal, so it may still have too few.", {"for": ["OH⁻", "H₃O⁺ (hydrolysis)", "water, helped by NH₃"], "about": "Water's own path also runs in such a bath, so a barrier above water's doesn't mean that this etchant slows the step."}, {"for": ["two HF", "HF with H₃O⁺", "HF₂⁻ with NH₄⁺", "H₂SO₄", "HCl", "HBr"], "about": "The etchant's parts start together, and the cost of bringing them together from a dilute bath is left out."}], "members": [{"member": "water", "note": "Hydrolysis.", "ωB97M-V": 42.1, "PBE0-D3(BJ)": 49.8, "r²SCAN-D4": 44.4, "LC-ωPBE-D3(BJ)": 39.2, "ωB97M-V in C-PCM": 56.1}, {"member": "OH⁻", "note": "Hydrolysis.", "ωB97M-V": 36.2, "PBE0-D3(BJ)": 41.7, "r²SCAN-D4": 36.6, "LC-ωPBE-D3(BJ)": 38.7, "ωB97M-V in C-PCM": 34.0}, {"member": "H₃O⁺ (hydrolysis)", "note": "Hydrolysis.", "ωB97M-V": 39.9, "PBE0-D3(BJ)": 52.7, "r²SCAN-D4": 49.5, "LC-ωPBE-D3(BJ)": 32.8, "ωB97M-V in C-PCM": 48.9}, {"member": "HF", "note": "Binding first.", "ωB97M-V": 44.5, "PBE0-D3(BJ)": 53.2, "r²SCAN-D4": 54.6, "LC-ωPBE-D3(BJ)": 37.3, "ωB97M-V in C-PCM": 54.6}, {"member": "F⁻", "note": "Binding first.", "ωB97M-V": 39.9, "PBE0-D3(BJ)": 61.3, "r²SCAN-D4": 49.0, "LC-ωPBE-D3(BJ)": 42.0, "ωB97M-V in C-PCM": 50.8}, {"member": "HF₂⁻", "note": "Binding first.", "ωB97M-V": 29.7, "PBE0-D3(BJ)": 49.1, "r²SCAN-D4": 38.3, "LC-ωPBE-D3(BJ)": 32.1, "ωB97M-V in C-PCM": 29.1}, {"member": "two HF", "note": "Binding first. Its zero leaves out the coming together of HF and HF from a dilute bath, whose free energy is +4 kJ/mol by ωB97M-V at 1 mol/L, from three waters round each.", "ωB97M-V": 46.4, "r²SCAN-D4": 54.1, "LC-ωPBE-D3(BJ)": 37.5, "ωB97M-V in C-PCM": 59.1}, {"member": "HF with H₃O⁺", "note": "Binding first. Its zero leaves out the coming together of HF and H₃O⁺ from a dilute bath, whose free energy is +21 kJ/mol by ωB97M-V at 1 mol/L, from three waters round each. Its record lists a doubt.", "ωB97M-V": 55.2, "PBE0-D3(BJ)": 54.5, "r²SCAN-D4": 65.6, "LC-ωPBE-D3(BJ)": 42.1}, {"member": "HF₂⁻ with NH₄⁺", "note": "Binding first. Its zero leaves out the coming together of HF₂⁻ and NH₄⁺ from a dilute bath, whose free energy is +11 kJ/mol by ωB97M-V at 1 mol/L, from three waters round each. Its record lists a doubt.", "ωB97M-V": 59.3, "PBE0-D3(BJ)": 42.8, "r²SCAN-D4": 51.1, "LC-ωPBE-D3(BJ)": 44.5}, {"member": "H₃PO₄", "note": "Binding first.", "ωB97M-V": 51.2, "PBE0-D3(BJ)": 39.0, "r²SCAN-D4": 44.9, "LC-ωPBE-D3(BJ)": 43.1, "ωB97M-V in C-PCM": 58.1}, {"member": "H₂PO₄⁻", "note": "Binding first.", "ωB97M-V": 50.9, "r²SCAN-D4": 57.2, "LC-ωPBE-D3(BJ)": 51.0, "ωB97M-V in C-PCM": 59.6}, {"member": "H₂SO₄", "note": "Binding first. Its zero leaves out the coming together of HSO₄⁻ and H₃O⁺ from a dilute bath, whose free energy is +21 kJ/mol by ωB97M-V at 1 mol/L, from three waters round each.", "ωB97M-V": 38.0, "PBE0-D3(BJ)": 41.1, "r²SCAN-D4": 36.5, "LC-ωPBE-D3(BJ)": 38.7, "ωB97M-V in C-PCM": 39.7}, {"member": "HCl", "note": "Binding first. Its zero leaves out the coming together of Cl⁻ and H₃O⁺ from a dilute bath, whose free energy is +22 kJ/mol by ωB97M-V at 1 mol/L, from three waters round each.", "ωB97M-V": 44.1, "PBE0-D3(BJ)": 59.3, "r²SCAN-D4": 55.4, "LC-ωPBE-D3(BJ)": 39.3, "ωB97M-V in C-PCM": 43.7}, {"member": "HBr", "note": "Binding first. Its zero leaves out the coming together of Br⁻ and H₃O⁺ from a dilute bath, whose free energy is +25 kJ/mol by ωB97M-V at 1 mol/L, from three waters round each. Its record lists a doubt.", "ωB97M-V": 52.7, "PBE0-D3(BJ)": 52.3, "r²SCAN-D4": 54.9, "LC-ωPBE-D3(BJ)": 44.2, "ωB97M-V in C-PCM": 61.0}, {"member": "Cl⁻", "note": "Binding first.", "ωB97M-V": 58.8, "PBE0-D3(BJ)": 74.4, "r²SCAN-D4": 68.0, "LC-ωPBE-D3(BJ)": 59.0, "ωB97M-V in C-PCM": 54.4}, {"member": "NH₃", "note": "Binding first. Its record lists a doubt.", "ωB97M-V": 40.7, "PBE0-D3(BJ)": 70.6, "r²SCAN-D4": 58.4, "LC-ωPBE-D3(BJ)": 48.3, "ωB97M-V in C-PCM": 41.1}, {"member": "water, helped by NH₃", "note": "Hydrolysis. Its record lists a doubt.", "ωB97M-V": 29.1, "PBE0-D3(BJ)": 50.5, "r²SCAN-D4": 33.9, "LC-ωPBE-D3(BJ)": 38.1, "ωB97M-V in C-PCM": 22.6}, {"member": "NH₂OH, by its O", "note": "Binding first.", "ωB97M-V": 40.7, "PBE0-D3(BJ)": 46.5, "r²SCAN-D4": 45.0, "LC-ωPBE-D3(BJ)": 32.2, "ωB97M-V in C-PCM": 52.8}, {"member": "HO₂⁻, keeping its O–O bond", "note": "Binding first.", "ωB97M-V": 33.6, "PBE0-D3(BJ)": 51.7, "r²SCAN-D4": 44.0, "LC-ωPBE-D3(BJ)": 35.4, "ωB97M-V in C-PCM": 36.3}, {"member": "H₂O₂, keeping its O–O bond", "note": "Binding first.", "ωB97M-V": 47.0, "r²SCAN-D4": 49.0, "LC-ωPBE-D3(BJ)": 43.7, "ωB97M-V in C-PCM": 47.4}, {"member": "acetic acid", "note": "Binding first. Its record lists a doubt.", "ωB97M-V": 47.3, "PBE0-D3(BJ)": 47.2, "r²SCAN-D4": 50.9, "LC-ωPBE-D3(BJ)": 40.8, "ωB97M-V in C-PCM": 67.3}, {"member": "oxalic acid", "note": "Binding first.", "ωB97M-V": 51.0, "PBE0-D3(BJ)": 57.1, "r²SCAN-D4": 57.5, "LC-ωPBE-D3(BJ)": 50.0, "ωB97M-V in C-PCM": 56.9}]}, {"quantity": "the path's highest free energy above the separate reactants at 25 °C, in kJ/mol", "methods_and_checks": ["Each cluster is a free molecule, whose name gives the bond that breaks after a dash, or as atoms 1 and 2 of its SMILES, and one step's rate isn't a film's etch rate. The functionals' values are def2-TZVPD single points by PySCF 2.15.1, in SMD water unless another continuum is named, on B3LYP-D4's structures, which a learned potential proposed, and with B3LYP-D4's vibrations. Any CCSD(T) is Psi4 1.11's DLPNO, with MP2's correction to the basis limit and ωB97M-V's solvation. The separate reactants are the cluster alone, and the etchant with its waters, each at 1 mol/L but for water, which is pure. Every method's barrier is along the path whose top is the lowest found by ωB97M-V, though it may start from a minimum beside that path, and every method's highest free energy is on that same path, which needn't be the lowest by the other methods. These calculations missed their check against measurements. ωB97M-V's barriers are 13 kJ/mol (17%) off on average for molecules in water, and order 49 of 53 clearly different pairs rightly, but its differences are about as far off as the measured ones are large. Against films' etch rates it's 27 kJ/mol (30%) off for Si, Ge and their compounds, and 44 (54%) too low for metals' oxides. It orders only 24 of 35 clear pairs of films rightly, and wrongly makes nitride faster than silica in dilute HF, and Ge slower than Si in H₂O₂.", "A metal starts with at most four neighbours here, fewer than it has in many solids, and so may react far more easily than its film. Its levels include its uptake of water, which is taken to be fast, so they aren't like for like with a nonmetal's. It can take up only the case's own few waters, which it shares with any second metal, so it may still have too few.", {"for": ["OH⁻", "H₃O⁺ (hydrolysis)", "water, helped by NH₃"], "about": "Water's own path also runs in such a bath, so a barrier above water's doesn't mean that this etchant slows the step."}, {"for": ["two HF", "HF with H₃O⁺", "HF₂⁻ with NH₄⁺", "H₂SO₄", "HCl", "HBr"], "about": "The etchant's parts start together, and the cost of bringing them together from a dilute bath is left out."}], "members": [{"member": "water", "ωB97M-V": 37.8, "PBE0-D3(BJ)": 49.8, "r²SCAN-D4": 34.8, "LC-ωPBE-D3(BJ)": 39.2, "ωB97M-V in C-PCM": 41.3}, {"member": "OH⁻", "ωB97M-V": -4.7, "PBE0-D3(BJ)": -1.2, "r²SCAN-D4": -7.9, "LC-ωPBE-D3(BJ)": 1.6, "ωB97M-V in C-PCM": -16.6}, {"member": "H₃O⁺ (hydrolysis)", "ωB97M-V": 23.0, "PBE0-D3(BJ)": 46.5, "r²SCAN-D4": 34.9, "LC-ωPBE-D3(BJ)": 24.3}, {"member": "HF", "ωB97M-V": 6.5, "PBE0-D3(BJ)": 27.2, "r²SCAN-D4": 10.1, "LC-ωPBE-D3(BJ)": 12.5, "ωB97M-V in C-PCM": 0.2}, {"member": "F⁻", "ωB97M-V": 26.0, "r²SCAN-D4": 26.7, "LC-ωPBE-D3(BJ)": 34.1, "ωB97M-V in C-PCM": 20.8}, {"member": "HF₂⁻", "ωB97M-V": 15.3, "PBE0-D3(BJ)": 24.1, "r²SCAN-D4": 2.5, "LC-ωPBE-D3(BJ)": 26.9, "ωB97M-V in C-PCM": 1.2}, {"member": "two HF", "ωB97M-V": -8.2, "PBE0-D3(BJ)": 9.7, "r²SCAN-D4": -9.5, "LC-ωPBE-D3(BJ)": 2.6, "ωB97M-V in C-PCM": -10.3}, {"member": "HF with H₃O⁺", "ωB97M-V": -33.2, "PBE0-D3(BJ)": -4.1, "r²SCAN-D4": -12.1, "LC-ωPBE-D3(BJ)": -21.7}, {"member": "HF₂⁻ with NH₄⁺", "ωB97M-V": 6.0, "PBE0-D3(BJ)": 19.7, "r²SCAN-D4": -1.2, "LC-ωPBE-D3(BJ)": 14.5, "ωB97M-V in C-PCM": 0.0}, {"member": "H₃PO₄", "ωB97M-V": 4.7, "PBE0-D3(BJ)": 11.4, "r²SCAN-D4": -1.5, "LC-ωPBE-D3(BJ)": 2.2, "ωB97M-V in C-PCM": 4.8}, {"member": "H₂PO₄⁻", "ωB97M-V": 7.3, "r²SCAN-D4": 4.4, "LC-ωPBE-D3(BJ)": 6.3, "ωB97M-V in C-PCM": 2.3}, {"member": "H₂SO₄", "ωB97M-V": -25.0, "PBE0-D3(BJ)": -0.1, "r²SCAN-D4": -13.8, "LC-ωPBE-D3(BJ)": -21.5, "ωB97M-V in C-PCM": -30.3}, {"member": "HCl", "ωB97M-V": 5.9, "PBE0-D3(BJ)": 32.7, "r²SCAN-D4": 21.8, "LC-ωPBE-D3(BJ)": 7.5, "ωB97M-V in C-PCM": -2.8}, {"member": "HBr", "ωB97M-V": 16.3, "PBE0-D3(BJ)": 27.4, "r²SCAN-D4": 23.5, "LC-ωPBE-D3(BJ)": 13.7, "ωB97M-V in C-PCM": 13.2}, {"member": "Cl⁻", "ωB97M-V": 58.8, "PBE0-D3(BJ)": 72.2, "r²SCAN-D4": 62.1, "LC-ωPBE-D3(BJ)": 59.0, "ωB97M-V in C-PCM": 54.2}, {"member": "NH₃", "ωB97M-V": 31.7, "PBE0-D3(BJ)": 50.9, "r²SCAN-D4": 36.6, "LC-ωPBE-D3(BJ)": 35.5, "ωB97M-V in C-PCM": 29.6}, {"member": "water, helped by NH₃", "ωB97M-V": 23.2, "PBE0-D3(BJ)": 33.5, "r²SCAN-D4": 15.8, "LC-ωPBE-D3(BJ)": 26.8, "ωB97M-V in C-PCM": 18.7}, {"member": "NH₂OH, by its O", "ωB97M-V": 26.1, "PBE0-D3(BJ)": 42.2, "r²SCAN-D4": 22.2, "LC-ωPBE-D3(BJ)": 25.6, "ωB97M-V in C-PCM": 31.1}, {"member": "HO₂⁻, keeping its O–O bond", "ωB97M-V": -16.0, "PBE0-D3(BJ)": -7.0, "r²SCAN-D4": -22.0, "LC-ωPBE-D3(BJ)": -6.9, "ωB97M-V in C-PCM": -32.1}, {"member": "H₂O₂, keeping its O–O bond", "ωB97M-V": 10.7, "r²SCAN-D4": -1.9, "LC-ωPBE-D3(BJ)": 15.8, "ωB97M-V in C-PCM": 7.7}, {"member": "acetic acid", "ωB97M-V": 19.3, "PBE0-D3(BJ)": 39.5, "r²SCAN-D4": 20.8, "LC-ωPBE-D3(BJ)": 23.3}, {"member": "oxalic acid", "ωB97M-V": 7.4, "PBE0-D3(BJ)": 5.3, "r²SCAN-D4": -3.1, "LC-ωPBE-D3(BJ)": 7.6, "ωB97M-V in C-PCM": 9.6}]}, {"quantity": "the free energy of the whole reaction with the neutral reagent, between separate molecules with no explicit water at 25 °C, in kJ/mol", "methods_and_checks": ["Each cluster is a free molecule, whose name gives the bond that breaks after a dash, or as atoms 1 and 2 of its SMILES, and one step's rate isn't a film's etch rate. The functionals' values are def2-TZVPD single points by PySCF 2.15.1, in SMD water unless another continuum is named, on B3LYP-D4's structures, which a learned potential proposed, and with B3LYP-D4's vibrations. Any CCSD(T) is Psi4 1.11's DLPNO, with MP2's correction to the basis limit and ωB97M-V's solvation. The separate reactants are the cluster alone, and the etchant with its waters, each at 1 mol/L but for water, which is pure.", "Against eight measured equilibria, ωB97M-V's net reactions are 28 kJ/mol (109%) too favourable for the four in which HF replaces a borate's OH, and 6 (47%) off on average for the rest.", {"for": ["HF"], "about": "Against the NBS tables (Wagman et al., J. Phys. Chem. Ref. Data 11, Suppl. 2, 1982), ωB97M-V in SMD hydrates a lone HF 14 kJ/mol (43%) too weakly, and a water 4 kJ/mol (16%) too strongly, which by itself makes the side with HF too high."}], "members": [{"member": "water", "ωB97M-V": 10.6, "PBE0-D3(BJ)": 14.3, "r²SCAN-D4": 14.1, "LC-ωPBE-D3(BJ)": 12.0, "CCSD(T)": 25.3, "ωB97M-V in C-PCM": 9.7}, {"member": "HF", "ωB97M-V": -37.7, "PBE0-D3(BJ)": -33.2, "r²SCAN-D4": -36.6, "LC-ωPBE-D3(BJ)": -39.4, "CCSD(T)": -19.1, "ωB97M-V in C-PCM": -35.1}, {"member": "H₃PO₄", "ωB97M-V": -0.7, "PBE0-D3(BJ)": 0.1, "r²SCAN-D4": 2.4, "LC-ωPBE-D3(BJ)": -2.8, "CCSD(T)": 10.0, "ωB97M-V in C-PCM": 4.9}, {"member": "H₂SO₄", "ωB97M-V": -11.0, "PBE0-D3(BJ)": -8.4, "r²SCAN-D4": -6.3, "LC-ωPBE-D3(BJ)": -13.7, "CCSD(T)": 1.2, "ωB97M-V in C-PCM": -4.3}, {"member": "HCl", "ωB97M-V": -23.7, "PBE0-D3(BJ)": -24.5, "r²SCAN-D4": -23.1, "LC-ωPBE-D3(BJ)": -20.8, "CCSD(T)": -15.0, "ωB97M-V in C-PCM": -19.4}, {"member": "HBr", "ωB97M-V": -25.1, "PBE0-D3(BJ)": -27.1, "r²SCAN-D4": -24.5, "LC-ωPBE-D3(BJ)": -22.6, "CCSD(T)": -18.9, "ωB97M-V in C-PCM": -20.4}, {"member": "NH₃", "note": "The form of [NH2][Ti]([OH])([OH])[OH] that is used has NH₃(Ti) and O(Ti) in place of the named form's NH₂(Ti) and OH(Ti), since none was found that is clearly lower by ωB97M-V.", "ωB97M-V": 25.7, "PBE0-D3(BJ)": 28.4, "r²SCAN-D4": 32.3, "LC-ωPBE-D3(BJ)": 20.9, "CCSD(T)": 6.1, "ωB97M-V in C-PCM": 36.4}, {"member": "NH₂OH, by its O", "ωB97M-V": -13.4, "PBE0-D3(BJ)": -14.2, "r²SCAN-D4": -19.4, "LC-ωPBE-D3(BJ)": -16.1, "CCSD(T)": -4.4, "ωB97M-V in C-PCM": -13.5}, {"member": "H₂O₂, keeping its O–O bond", "ωB97M-V": 9.8, "PBE0-D3(BJ)": 14.6, "r²SCAN-D4": 4.4, "LC-ωPBE-D3(BJ)": 14.7, "CCSD(T)": 18.4, "ωB97M-V in C-PCM": 8.1}, {"member": "acetic acid", "ωB97M-V": 20.6, "PBE0-D3(BJ)": 23.7, "r²SCAN-D4": 23.4, "LC-ωPBE-D3(BJ)": 21.2, "CCSD(T)": 32.7, "ωB97M-V in C-PCM": 21.5}, {"member": "oxalic acid", "ωB97M-V": 8.3, "PBE0-D3(BJ)": 10.1, "r²SCAN-D4": 10.8, "LC-ωPBE-D3(BJ)": 7.5, "CCSD(T)": 21.4, "ωB97M-V in C-PCM": 9.7}], "agreement": {"margin": 4.0, "all methods": {"on_each_member's_sign": {"agree": 9, "disagree": 0, "too_close_to_tell": 2}, "on_each_pair's_order": {"agree": 42, "disagree": 5, "too_close_to_tell": 8}}, "PBE0-D3(BJ) against ωB97M-V": {"on_each_member's_sign": {"agree": 10, "disagree": 0, "too_close_to_tell": 1}, "on_each_pair's_order": {"agree": 50, "disagree": 0, "too_close_to_tell": 5}, "mean_difference": 1.85, "mean_absolute_difference_as_percent_of_the_mean_size": 14.8, "mean_absolute_difference_in_changes_between_members_as_percent_of_their_mean_size": 11.1}, "r²SCAN-D4 against ωB97M-V": {"on_each_member's_sign": {"agree": 10, "disagree": 0, "too_close_to_tell": 1}, "on_each_pair's_order": {"agree": 48, "disagree": 0, "too_close_to_tell": 7}, "mean_difference": 1.28, "mean_absolute_difference_as_percent_of_the_mean_size": 19.8, "mean_absolute_difference_in_changes_between_members_as_percent_of_their_mean_size": 17.8}, "LC-ωPBE-D3(BJ) against ωB97M-V": {"on_each_member's_sign": {"agree": 10, "disagree": 0, "too_close_to_tell": 1}, "on_each_pair's_order": {"agree": 49, "disagree": 0, "too_close_to_tell": 6}, "mean_difference": -0.227, "mean_absolute_difference_as_percent_of_the_mean_size": 14.5, "mean_absolute_difference_in_changes_between_members_as_percent_of_their_mean_size": 14.3}, "CCSD(T) against ωB97M-V": {"on_each_member's_sign": {"agree": 9, "disagree": 0, "too_close_to_tell": 2}, "on_each_pair's_order": {"agree": 44, "disagree": 4, "too_close_to_tell": 7}, "mean_difference": 8.57, "mean_absolute_difference_as_percent_of_the_mean_size": 71.5, "mean_absolute_difference_in_changes_between_members_as_percent_of_their_mean_size": 37.2}, "ωB97M-V in C-PCM against ωB97M-V": {"on_each_member's_sign": {"agree": 10, "disagree": 0, "too_close_to_tell": 1}, "on_each_pair's_order": {"agree": 49, "disagree": 0, "too_close_to_tell": 6}, "mean_difference": 3.11, "mean_absolute_difference_as_percent_of_the_mean_size": 21.2, "mean_absolute_difference_in_changes_between_members_as_percent_of_their_mean_size": 18.0}}}]}